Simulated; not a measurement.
{"formula": "Tl2PbPaCl8", "space_group": "Pmmm", "property": "magnetic ground state among collinear orders", "method": {"name": "r²SCAN+rVV10", "program": "dft", "known_error": "On compounds of Ce, Yb and the actinides in our tests, it told rightly whether a magnet has a net moment or is an antiferromagnet in 29 of 41, and gave moments to 30 of 43 that have no magnetic order. Its competing phases and elements may have used any of our builds. Put on one zero, their energies agreed within 0.13 meV per atom in nine of ten, but about one magnetic run in fifty ended in another state."}, "notes": ["The moments are spins alone, and a site's is that within a sphere whose radius is about 0.4 of its atom's shortest bond.", "The values with spin–orbit coupling rest on a further run, with no atom moved and the spins started along c. All the others leave it out.", "Few compounds of Pa have been made, so a missing competing phase is likelier than usual.", "A partly filled 5f shell has several states in r²SCAN, and a calculation can end in one that is up to 0.1 eV per atom above the lowest, with another gap and another ranking of the magnetic orders.", "The moments on protactinium are the spins alone, without the orbital moment, which opposes the spin and is usually as large or larger. The real moments on protactinium, and their order, may be quite different, or they may vanish.", "r²SCAN puts the filled 5f levels of protactinium too high and the empty ones too low, so the real gap may be much wider than r²SCAN's, as it was by 1.5 to 2 eV in our tests of three dioxides.", "With spin–orbit coupling a gap in r²SCAN+rVV10 is usually too narrow, so it needn't be nearer the real one than the gap without."], "caution": "Some of these results are doubtful; see the notes after them.", "values": {"magnetic_order": "antiferromagnetic", "kind_of_order_is_decided_in_this_method": true, "net_moment_μB_per_formula_unit": 0.0, "site_moments_μB": {"Pa": [0.93, -0.93]}, "with_spin_orbit": {"sizes_of_spin_moments_μB": {"Pa": 0.85}}, "without_it_on_the_same_k_points": {"sizes_of_spin_moments_μB": {"Pa": 0.93}}, "list_of_orders": [{"order": "the ground state's order (spins opposed in all of the Pa–Pa pairs at 4.85 Å, all at 7.48 Å and all at 9.67 Å)", "energy_meV_per_magnetic_atom": -4.2}, {"order": "spins opposed in all of the Pa–Pa pairs at 4.85 Å, none at 7.48 Å and all at 9.67 Å", "energy_meV_per_magnetic_atom": -4.2}, {"order": "spins opposed in all of the Pa–Pa pairs at 4.85 Å, all at 7.48 Å and none at 9.67 Å", "energy_meV_per_magnetic_atom": -4.1}, {"order": "spins opposed in all of the Pa–Pa pairs at 4.85 Å, none at 7.48 Å and none at 9.67 Å", "energy_meV_per_magnetic_atom": -4.1}, {"order": "parallel spins", "energy_meV_per_magnetic_atom": 0}]}, "structure": {"cell": {"a": 4.849, "b": 7.487, "c": 9.674}, "sites": [["Tl", "2q", 0, 0, 0.2436], ["Pb", "1f", 0.5, 0.5, 0], ["Pa", "1h", 0.5, 0.5, 0.5], ["Cl", "2m", 0, 0.2681, 0], ["Cl", "2n", 0, 0.2944, 0.5], ["Cl", "4v", 0.5, 0.2816, 0.2738]], "relaxed_in": "r²SCAN+rVV10", "starting_structure": "a calculated one from the Alexandria database"}, "ground_state": {"method": "r²SCAN+rVV10", "program": "dft", "energy_above_hull_meV_per_atom": 62}, "notes_on_the_results": {"notes": ["By their coarse meshes of k-points, the list's energies can be several meV off.", "The crystal's relaxation began in space group P2/m with 12 atoms in the primitive cell, and ended within 0.03 Å of the higher symmetry of space group Pmmm.", "Spins are opposed in all of the Pa–Pa pairs at 4.85 Å. The spins form alternating (111) layers, 3.8 Å apart.", "This is the lowest state found from 13 collinear starts. The list's distances and energies, per Pa, are from rougher runs with fewer k-points, on the structure relaxed from parallel spins. With the two compared states relaxed and with the full k-points, this state lies 4.2 meV per Pa below parallel spins. The list leaves out further states, from 0.0 up."]}}